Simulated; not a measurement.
{"formula": "NaPN2", "space_group": "I-42d", "property": "Seebeck coefficient against doping and temperature", "of": {"carriers": "holes"}, "method": {"name": "Boltzmann equation at a constant relaxation time, on r²SCAN's bands with spin–orbit coupling", "program": "The DFT code and BoltzTraP2 26.3.1", "known_error": "In our only tests with gaps over 1 eV in r²SCAN, on three oxides and TiCoSb, whose gaps reach 2.2 eV, it fell short of all 14 measured coefficients, typically by a third."}, "notes": ["BoltzTraP2 interpolated the bands from 228 k-points that symmetry leaves distinct, and misses further points near the edges by about 1 meV.", "Each mass is that of one parabolic band with as many holes and the same conductivity or Seebeck coefficient.", "The values without an axis are for grains of all orientations side by side.", "While one sign of carrier conducts, the coefficient depends on how the relaxation time changes with energy, and not on its length. The second set of values has scattering in proportion to the density of states, which in doped crystals missed measurements by more, nearly always falling short, and sometimes had the wrong sign.", "Doping only moves the Fermi level in the static crystal's bands, which is crude at 10²¹ per cm³. Phonon drag and polarons are left out, and whether the crystal can be so doped or so heated isn't calculated.", "The remaining notes are on the crystal's structure and ground state.", "The measured crystal that matches it was made under high pressure, and may be only metastable at normal pressure.", "The gap in r²SCAN is typically 20 to 30% too narrow, by our tests."], "caution": "Some of these results are doubtful; see the notes after them.", "values": {"net_doping_per_cm3": [1e+18, 1e+19, 1e+20, 1e+21], "seebeck_coefficient_microvolt_per_K": {"300 K": [771, 573, 377, 195], "600 K": [852, 654, 456, 260], "900 K": [884, 686, 488, 289]}, "seebeck_coefficient_with_scattering_by_density_of_states_microvolt_per_K": {"300 K": [657, 460, 267, 109], "600 K": [785, 587, 389, 201], "900 K": [847, 649, 451, 257]}, "seebeck_coefficient_by_axis_microvolt_per_K": {"a": {"300 K": [772, 574, 379, 198], "600 K": [860, 662, 463, 268], "900 K": [894, 695, 497, 299]}, "c": {"300 K": [768, 570, 374, 189], "600 K": [839, 640, 442, 245], "900 K": [866, 667, 469, 270]}}, "conductivity_over_relaxation_time_1e18_per_ohm_m_s": {"300 K": [0.014, 0.14, 1.4, 13], "600 K": [0.0095, 0.095, 0.94, 9.0], "900 K": [0.0071, 0.071, 0.71, 6.9]}, "conductivity_over_relaxation_time_by_axis_1e18_per_ohm_m_s": {"a": {"300 K": [0.013, 0.13, 1.3, 12], "600 K": [0.0092, 0.092, 0.92, 8.8], "900 K": [0.0072, 0.072, 0.72, 7.0]}, "c": {"300 K": [0.016, 0.16, 1.5, 14], "600 K": [0.01, 0.1, 1.0, 9.4], "900 K": [0.007, 0.07, 0.69, 6.6]}}, "fermi_level_below_the_valence_band_top_eV": {"300 K": [-0.16, -0.1, -0.04, 0.03], "600 K": [-0.39, -0.27, -0.15, -0.03], "900 K": [-0.64, -0.47, -0.29, -0.1]}, "conductivity_mass_in_electron_masses": {"300 K": [2.0, 2.0, 2.1, 2.2], "600 K": [3.0, 3.0, 3.0, 3.1], "900 K": [4.0, 4.0, 4.0, 4.1]}, "seebeck_mass_in_electron_masses": {"300 K": [8.6, 8.6, 8.7, 9.2], "600 K": [8.1, 8.1, 8.1, 7.9], "900 K": [6.9, 6.9, 6.9, 6.7]}, "highest_power_factor_over_relaxation_time_1e10_W_per_m_K2_s": {"300 K": 48, "600 K": 61, "900 K": 57}, "doping_at_that_power_factor_per_cm3": {"300 K": 1e+21, "600 K": 1e+21, "900 K": 1e+21}, "seebeck_coefficient_at_that_power_factor_microvolt_per_K": {"300 K": 195, "600 K": 260, "900 K": 289}, "gap_of_these_bands_eV": 5.3}, "structure": {"cell": {"a": 4.959, "c": 6.983}, "sites": [["Na", "4a", 0, 0, 0], ["P", "4b", 0, 0, 0.5], ["N", "8d", 0.3741, 0.25, 0.125]], "relaxed_in": "r²SCAN", "starting_structure": "a measured one from the Crystallography Open Database"}, "ground_state": {"method": "r²SCAN", "program": "dft", "energy_above_hull_meV_per_atom": 0, "magnetic_order": "none"}, "notes_on_the_results": {"notes": ["The bands have a gap of 5.30 eV, against a gap of 5.30 eV without spin–orbit coupling.", "Within 0.3 eV of their top, the valence bands have maxima at a point near k = (0.38, 0.38, 0) (4 valleys), at the zone-boundary point k = (0.5, 0, 0.5) (4 valleys, 0.03 eV lower), at the zone-boundary point k = (0, 0, 1) (one valley, shared by 2 bands, 0.06 eV lower), at the zone-boundary point k = (0.5, 0.5, 0) (2 valleys, in one spin–orbit branch, 0.10 eV lower) and further off at other points. Here k is in the reciprocal axes of the conventional cell. Valleys with a barrier of under 15 meV between them count as one. Where the coupling parts the spins, a valley that is named for a point may lie beside it.", "The highest power factor is sought among the dopings of 10¹⁷ to 10²¹ per cm³ that give the coefficient the carriers' own sign, and leave the Fermi level within 0.5 eV of the gap. At 300, 600 and 900 K it is still rising at one of those limits."]}, "run_times": {"this_property": ["r²SCAN+SOC single point with band energies, 2 runs (8 atoms, 5×5×5 k-mesh): 8 s (bands at 50 k-points) and 14 s (bands at 196 k-points) on 16 vCPUs (AMD EPYC).", "r²SCAN+SOC single point with band energies (8 atoms, 5×5×5 k-mesh, bands at 22 k-points): 9 s on 4 vCPUs (AMD EPYC).", "BoltzTraP2, band interpolation and Boltzmann transport (8 atoms, 12 bands, 228 irreducible k-points): 10 s on 4 vCPUs (AMD EPYC).", "BoltzTraP2, band interpolation and search for valleys (8 atoms, 12 bands, 228 irreducible k-points): 6 s on 4 vCPUs (AMD EPYC).", "Together these used 7.5 vCPU-minutes."]}}